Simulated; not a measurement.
{"material": "amorphous Al₂O₃ on monolayer MoSe₂", "family": "amorphous insulators on monolayer channels", "design": {"channel": "MoSe2", "host": "Al", "guest": null, "share": 0.5, "nitrogen": 0}, "what": "one periodic stack of amorphous Al₂O₃ and monolayer MoSe₂, with two interfaces", "formula": "Al58Mo12H8O91Se24", "method": "A stack is periodic, with one perfect trigonal prismatic sheet of 12 formula units between the two faces of a film of the insulator. The film was melted and quenched alone by the learned potential PET-MAD, with every mass set to 25 u, and four hydrogens on each face, which extra anions balance (two H₂O in an oxide). Restraints kept it within 21 Å, the anions apart, and each hydrogen on an anion near its face. That potential, with D3's dispersion, laid the sheet on the film and set the stack's height. Then r²SCAN+rVV10 relaxed its atoms for up to about eight steps at Γ, and r²SCAN at one other k-point lined up the sheet and the film's middle by the potentials at their atoms. The insulator's edges are medians over 6 cells of the glass alone, which PET-MAD quenched and r²SCAN relaxed. They are from PBE0 with 1/ε∞ of exact exchange, in one snapshot of PET-MAD's zero-point and 300 K vibrations. The sheet is cut from the 2H crystal, as r²SCAN+rVV10 relaxes that. Its edges are the free sheet's in HSE06, each moved as spin–orbit coupling moves r²SCAN's. The code is our DFT code, but for the crystal, the spin–orbit shifts and the glass's ε∞, which are VASP's.", "check_against_measurements": {"summary": "This method failed its check, against 20 barriers for holes by photoemission on MoS₂ and WS₂ of one or more layers. A change of insulator was 1.31 eV off (root mean square), where 0.5 was allowed and predicting no change gives 1.28. The values were 1.0 eV off, and the worst, one each of TiO₂ and ZnO, 2.5 eV. Three changes of channel on silica were 0.95 eV off, against 0.57. Six conduction edges by internal photoemission were from 0.4 eV too low to 1.4 eV too high. These figures are from before hydrogen was tethered to the anions in the melt. The channel's gap, which the barrier for electrons subtracts, is unchecked, as are the density, the permittivity and the bonds.", "properties": {}}, "caveats": ["The barriers rest on the dipoles of the film's faces, which the potential and the assumed amount of hydrogen set, and the standard errors leave that out. The potential feels no long-range field, and nothing keeps a film unpolarised. So a stack's barriers are for the film's middle, between faces whose own can differ by 2 eV. An insulator that is grown on a sheet may meet it quite differently, and its screening of the sheet's gap isn't included.", "A stack has a gap if r²SCAN gives it over 0.3 eV at its one k-point. The others are averaged in, and the mean is unsound if they are the majority.", "By our own rule, a cell is partly crystallised if its cations' strongest Bragg peak is over half a perfect crystal's. Glassy ones have 0.15 to 0.4 of it, and some lie between.", "The hybrid's gaps of these glasses can miss those of real films by about 2 eV either way. Silica's is 9.9 eV against a measured 8.9 (Afanas'ev and Stesmans, 2000).", "The quick quench leaves defects in some films, such as molecules of water, or silicon with under four anions."], "this_stack": {"electron_barrier_ev": 2.063, "hole_barrier_ev": 3.388, "r2scan_gap_at_one_k_point_ev": 2.0}, "mean_of_all_stacks": {"electron_barrier_ev": 1.674, "hole_barrier_ev": 3.777, "percent_with_a_gap": 100.0}, "partly_crystallised": false, "strongest_bragg_peak_of_the_cations": 0.202, "closest_pair_across_without_hydrogen": {"atoms": "Se–O", "angstrom": 3.03}, "hydrogens_on_no_anion": 0, "quench_ps": 14.7, "structure_from_learned_potential": {"lattice_angstrom": [[11.46, 0.0, 0.0], [-5.73, 9.924, 0.0], [0.0, 0.0, 26.696]], "sites_fractional": [["Mo", 0.1818, 0.664, 0.0618], ["Se", 0.8477, 0.3311, 0.9996], ["Se", 0.8471, 0.3304, 0.1232], ["Mo", 0.3478, 0.9977, 0.0616], ["Se", 0.0155, 0.6642, 0.9999], ["Se", 0.0149, 0.6653, 0.1233], ["Mo", 0.1805, 0.1636, 0.062], ["Se", 0.8469, 0.83, 0.9991], ["Se", 0.8509, 0.8328, 0.1223], ["Mo", 0.3471, 0.4976, 0.063], ["Se", 0.0154, 0.1651, 0.9994], ["Se", 0.0132, 0.1637, 0.1235], ["Mo", 0.5143, 0.8305, 0.0616], ["Se", 0.1824, 0.4977, 0.9999], ["Se", 0.1795, 0.4974, 0.1242], ["Mo", 0.515, 0.3306, 0.0625], ["Se", 0.1825, 0.9992, 0.9993], ["Se", 0.1809, 0.997, 0.1235], ["Mo", 0.6815, 0.6639, 0.062], ["Se", 0.3487, 0.3322, 0.0018], ["Se", 0.347, 0.3299, 0.1246], ["Mo", 0.848, 0.9979, 0.0609], ["Se", 0.5139, 0.6622, 0.0007], ["Se", 0.5148, 0.6652, 0.1241], ["Mo", 0.6804, 0.1638, 0.0613], ["Se", 0.348, 0.8307, 0.9997], ["Se", 0.348, 0.8311, 0.1237], ["Mo", 0.8478, 0.4977, 0.0617], ["Se", 0.5141, 0.1648, 0.9996], ["Se", 0.5144, 0.163, 0.1238], ["Mo", 0.0159, 0.8319, 0.0608], ["Se", 0.6804, 0.497, 0.0001], ["Se", 0.6822, 0.4982, 0.1242], ["Mo", 0.0149, 0.3312, 0.0616], ["Se", 0.68, 0.9967, 0.9992], ["Se", 0.6815, 0.9978, 0.1231], ["O", 0.6307, 0.6972, 0.4735], ["Al", 0.9058, 0.4231, 0.516], ["O", 0.8305, 0.7675, 0.8464], ["O", 0.8848, 0.701, 0.7199], ["Al", 0.5732, 0.1847, 0.6157], ["O", 0.0074, 0.6435, 0.6467], ["O", 0.1953, 0.5434, 0.4485], ["O", 0.8487, 0.0354, 0.8407], ["O", 0.1927, 0.6356, 0.5528], ["Al", 0.917, 0.0921, 0.4077], ["Al", 0.3138, 0.03, 0.6858], ["O", 0.8561, 0.1822, 0.7458], ["Al", 0.6065, 0.4247, 0.5807], ["O", 0.0793, 0.6901, 0.3922], ["Al", 0.5556, 0.6263, 0.5332], ["Al", 0.6651, 0.8261, 0.2795], ["Al", 0.1734, 0.1082, 0.3541], ["O", 0.5571, 0.9992, 0.8002], ["Al", 0.8815, 0.0605, 0.7112], ["Al", 0.8016, 0.7862, 0.4569], ["O", 0.0894, 0.8846, 0.4532], ["O", 0.5012, 0.2996, 0.4481], ["Al", 0.9033, 0.3235, 0.3857], ["Al", 0.91, 0.5822, 0.4162], ["O", 0.5389, 0.2179, 0.8634], ["O", 0.4352, 0.4975, 0.296], ["O", 0.7912, 0.9194, 0.7514], ["O", 0.0117, 0.0826, 0.4694], ["O", 0.6535, 0.7461, 0.5797], ["O", 0.259, 0.8026, 0.4793], ["O", 0.9134, 0.2786, 0.6254], ["O", 0.9649, 0.5815, 0.4786], ["O", 0.1818, 0.9607, 0.3421], ["O", 0.035, 0.1191, 0.6839], ["O", 0.8871, 0.8166, 0.6253], ["Al", 0.3883, 0.0652, 0.3455], ["O", 0.8042, 0.41, 0.4007], ["O", 0.6691, 0.1554, 0.6726], ["O", 0.6001, 0.4988, 0.8713], ["Al", 0.434, 0.9218, 0.4459], ["O", 0.3806, 0.4723, 0.6998], ["O", 0.9937, 0.2731, 0.4263], ["O", 0.7713, 0.9833, 0.6551], ["O", 0.6046, 0.45, 0.3598], ["Al", 0.0947, 0.0747, 0.6327], ["O", 0.5116, 0.064, 0.4878], ["O", 0.4142, 0.0711, 0.6344], ["O", 0.3424, 0.9634, 0.403], ["Al", 0.4099, 0.8783, 0.7688], ["O", 0.7686, 0.0421, 0.5076], ["O", 0.0925, 0.2586, 0.8146], ["O", 0.2408, 0.7632, 0.2592], ["Al", 0.8616, 0.7383, 0.5644], ["O", 0.3171, 0.2968, 0.8839], ["O", 0.3702, 0.2122, 0.7056], ["O", 0.7118, 0.9865, 0.305], ["Al", 0.0305, 0.2838, 0.5808], ["Al", 0.1616, 0.586, 0.386], ["Al", 0.4847, 0.3329, 0.8614], ["Al", 0.2845, 0.5677, 0.5848], ["Al", 0.6794, 0.6284, 0.3664], ["Al", 0.0942, 0.7576, 0.4931], ["O", 0.5683, 0.9423, 0.4014], ["O", 0.5318, 0.2537, 0.5588], ["O", 0.1348, 0.9504, 0.6614], ["Al", 0.0696, 0.6485, 0.5872], ["O", 0.001, 0.1085, 0.5765], ["O", 0.9344, 0.4852, 0.5769], ["Al", 0.151, 0.0602, 0.4693], ["O", 0.015, 0.349, 0.5214], ["O", 0.6979, 0.3682, 0.6234], ["O", 0.7303, 0.8353, 0.2212], ["O", 0.2514, 0.3392, 0.4862], ["O", 0.0348, 0.7624, 0.5536], ["Al", 0.7592, 0.1195, 0.6292], ["Al", 0.6798, 0.1258, 0.5149], ["O", 0.5999, 0.7486, 0.8025], ["Al", 0.8694, 0.4367, 0.6396], ["Al", 0.9898, 0.7807, 0.6705], ["O", 0.5151, 0.4357, 0.6356], ["Al", 0.3502, 0.3177, 0.4384], ["O", 0.3144, 0.6369, 0.6412], ["O", 0.474, 0.4422, 0.543], ["O", 0.6141, 0.2445, 0.7634], ["O", 0.0166, 0.0905, 0.3577], ["Al", 0.6144, 0.1614, 0.8221], ["Al", 0.12, 0.3701, 0.4687], ["O", 0.3103, 0.6718, 0.3508], ["O", 0.2867, 0.1464, 0.5132], ["Al", 0.4961, 0.3014, 0.7519], ["Al", 0.7767, 0.8628, 0.8168], ["Al", 0.4306, 0.3798, 0.3358], ["Al", 0.8892, 0.4451, 0.8417], ["Al", 0.3262, 0.6047, 0.7022], ["Al", 0.3532, 0.3215, 0.6627], ["O", 0.744, 0.735, 0.3113], ["O", 0.7992, 0.1543, 0.3723], ["O", 0.2556, 0.2147, 0.613], ["O", 0.4578, 0.974, 0.3134], ["Al", 0.2011, 0.5683, 0.8028], ["Al", 0.557, 0.5395, 0.6883], ["Al", 0.7656, 0.5972, 0.855], ["O", 0.8436, 0.4214, 0.7079], ["O", 0.0526, 0.4925, 0.835], ["O", 0.2387, 0.1499, 0.4165], ["Al", 0.4273, 0.6148, 0.3343], ["O", 0.4571, 0.7754, 0.7268], ["O", 0.8052, 0.2633, 0.8325], ["O", 0.3244, 0.9411, 0.7356], ["Al", 0.1673, 0.8683, 0.3959], ["O", 0.7878, 0.9089, 0.4208], ["Al", 0.3043, 0.6749, 0.4947], ["Al", 0.7298, 0.817, 0.6347], ["O", 0.5084, 0.7567, 0.8977], ["Al", 0.9233, 0.2091, 0.8098], ["O", 0.359, 0.4149, 0.3881], ["O", 0.6551, 0.1089, 0.5803], ["Al", 0.9018, 0.0214, 0.521], ["O", 0.3335, 0.7421, 0.8144], ["O", 0.6211, 0.4706, 0.7313], ["O", 0.8149, 0.6699, 0.4118], ["O", 0.3216, 0.5184, 0.8281], ["O", 0.7357, 0.5756, 0.5536], ["Al", 0.4603, 0.1849, 0.502], ["O", 0.4924, 0.7515, 0.2878], ["O", 0.455, 0.7828, 0.4632], ["O", 0.5659, 0.6877, 0.3779], ["O", 0.857, 0.5297, 0.8929], ["O", 0.8797, 0.8532, 0.5158], ["O", 0.8123, 0.5177, 0.8045], ["Al", 0.3708, 0.8007, 0.2993], ["Al", 0.8028, 0.5372, 0.7397], ["O", 0.4023, 0.3186, 0.8007], ["Al", 0.6167, 0.8007, 0.7391], ["O", 0.1892, 0.5448, 0.7397], ["O", 0.5678, 0.1795, 0.3642], ["Al", 0.301, 0.3098, 0.5503], ["O", 0.6385, 0.7144, 0.6869], ["O", 0.2078, 0.3888, 0.5833], ["O", 0.349, 0.2026, 0.3279], ["Al", 0.6263, 0.0534, 0.3509], ["Al", 0.623, 0.3288, 0.3983], ["O", 0.0317, 0.4562, 0.3554], ["Al", 0.745, 0.2475, 0.7257], ["Al", 0.2649, 0.3433, 0.8252], ["O", 0.3956, 0.6192, 0.5344], ["Al", 0.598, 0.8119, 0.4277], ["Al", 0.4495, 0.6915, 0.8391], ["O", 0.757, 0.2931, 0.4952], ["H", 0.1717, 0.6711, 0.2547], ["H", 0.8069, 0.0461, 0.3114], ["H", 0.8033, 0.7303, 0.2868], ["H", 0.6711, 0.7705, 0.1971], ["H", 0.4798, 0.8174, 0.9096], ["H", 0.9095, 0.5641, 0.923], ["H", 0.8947, 0.0455, 0.8721], ["H", 0.3004, 0.3174, 0.9172]]}, "structure_after_r2scan": {"lattice_angstrom": [[11.46, 0.0, 0.0], [-5.73, 9.924, 0.0], [0.0, 0.0, 26.696]], "sites_fractional": [["Mo", 0.2584, 0.7018, 0.0598], ["Se", 0.9251, 0.369, 0.9975], ["Se", 0.925, 0.3683, 0.1221], ["Mo", 0.4249, 0.0362, 0.0603], ["Se", 0.0911, 0.7018, 0.9977], ["Se", 0.092, 0.7021, 0.1221], ["Mo", 0.2579, 0.2017, 0.0602], ["Se", 0.9244, 0.868, 0.9979], ["Se", 0.9268, 0.8703, 0.1224], ["Mo", 0.425, 0.5358, 0.0602], ["Se", 0.0913, 0.202, 0.9978], ["Se", 0.091, 0.2023, 0.1222], ["Mo", 0.5922, 0.869, 0.0599], ["Se", 0.2591, 0.5354, 0.9974], ["Se", 0.2579, 0.5356, 0.1223], ["Mo", 0.5919, 0.3683, 0.0609], ["Se", 0.2588, 0.0361, 0.9977], ["Se", 0.258, 0.0354, 0.1226], ["Mo", 0.7588, 0.7022, 0.0609], ["Se", 0.4264, 0.3694, 0.9988], ["Se", 0.4242, 0.3683, 0.1226], ["Mo", 0.9245, 0.0354, 0.0599], ["Se", 0.5936, 0.702, 0.9981], ["Se", 0.5904, 0.7017, 0.1222], ["Mo", 0.7583, 0.202, 0.0597], ["Se", 0.4253, 0.8701, 0.9982], ["Se", 0.425, 0.8686, 0.1223], ["Mo", 0.9247, 0.5352, 0.0602], ["Se", 0.5915, 0.2026, 0.9978], ["Se", 0.5924, 0.2015, 0.1226], ["Mo", 0.0922, 0.8691, 0.06], ["Se", 0.7566, 0.5355, 0.9989], ["Se", 0.7589, 0.5352, 0.1231], ["Mo", 0.0921, 0.3694, 0.0598], ["Se", 0.7581, 0.035, 0.9973], ["Se", 0.7583, 0.036, 0.1221], ["O", 0.6082, 0.6853, 0.4738], ["Al", 0.8867, 0.4272, 0.5233], ["O", 0.8187, 0.7606, 0.8437], ["O", 0.8679, 0.6882, 0.7155], ["Al", 0.5343, 0.1606, 0.6136], ["O", 0.0658, 0.7031, 0.6522], ["O", 0.1784, 0.5399, 0.4477], ["O", 0.8371, 0.03, 0.8408], ["O", 0.1755, 0.6316, 0.554], ["Al", 0.8947, 0.0833, 0.409], ["Al", 0.2906, 0.0204, 0.6891], ["O", 0.842, 0.1765, 0.748], ["Al", 0.5852, 0.41, 0.5797], ["O", 0.0566, 0.6802, 0.3929], ["Al", 0.5306, 0.6149, 0.5328], ["Al", 0.6532, 0.8265, 0.2799], ["Al", 0.1488, 0.0973, 0.3543], ["O", 0.5362, 0.9854, 0.8022], ["Al", 0.8628, 0.0553, 0.7113], ["Al", 0.7794, 0.7765, 0.4578], ["O", 0.0671, 0.8739, 0.4538], ["O", 0.4764, 0.2895, 0.448], ["Al", 0.88, 0.314, 0.3885], ["Al", 0.8883, 0.5725, 0.4183], ["O", 0.5203, 0.2039, 0.8658], ["O", 0.4129, 0.4892, 0.2966], ["O", 0.7756, 0.913, 0.7512], ["O", 0.9866, 0.0693, 0.4693], ["O", 0.6392, 0.7254, 0.5801], ["O", 0.2395, 0.7966, 0.4791], ["O", 0.8753, 0.2513, 0.6195], ["O", 0.9455, 0.574, 0.4805], ["O", 0.1577, 0.9497, 0.3427], ["O", 0.0136, 0.1285, 0.6815], ["O", 0.8705, 0.8054, 0.6255], ["Al", 0.3656, 0.0567, 0.3454], ["O", 0.7799, 0.3992, 0.4041], ["O", 0.6523, 0.1403, 0.6745], ["O", 0.5968, 0.4888, 0.8708], ["Al", 0.414, 0.9149, 0.4457], ["O", 0.3694, 0.4638, 0.7017], ["O", 0.972, 0.2645, 0.4286], ["O", 0.7496, 0.9666, 0.6551], ["O", 0.5814, 0.4406, 0.3603], ["Al", 0.0803, 0.0797, 0.6339], ["O", 0.4957, 0.0607, 0.4859], ["O", 0.3834, 0.0456, 0.6367], ["O", 0.3209, 0.9557, 0.4031], ["Al", 0.3889, 0.8666, 0.7701], ["O", 0.7549, 0.0421, 0.5127], ["O", 0.0808, 0.2421, 0.8149], ["O", 0.2327, 0.7586, 0.253], ["Al", 0.8383, 0.723, 0.5652], ["O", 0.3089, 0.2967, 0.8854], ["O", 0.3586, 0.2061, 0.7059], ["O", 0.6925, 0.9858, 0.305], ["Al", 0.0072, 0.272, 0.5788], ["Al", 0.1405, 0.5782, 0.3851], ["Al", 0.4737, 0.3246, 0.863], ["Al", 0.2643, 0.5582, 0.5842], ["Al", 0.6557, 0.6184, 0.3676], ["Al", 0.0749, 0.75, 0.495], ["O", 0.541, 0.927, 0.3995], ["O", 0.4952, 0.2352, 0.5593], ["O", 0.1157, 0.9637, 0.6674], ["Al", 0.0642, 0.6558, 0.593], ["O", 0.9882, 0.1017, 0.5757], ["O", 0.9245, 0.4882, 0.5872], ["Al", 0.1263, 0.0484, 0.4694], ["O", 0.9969, 0.353, 0.5228], ["O", 0.6657, 0.3377, 0.6207], ["O", 0.7394, 0.8556, 0.2251], ["O", 0.2262, 0.3296, 0.487], ["O", 0.0128, 0.7515, 0.5545], ["Al", 0.7218, 0.0902, 0.6278], ["Al", 0.6585, 0.1193, 0.5174], ["O", 0.5843, 0.7445, 0.8036], ["Al", 0.8279, 0.3803, 0.637], ["Al", 0.986, 0.7876, 0.6715], ["O", 0.504, 0.4299, 0.636], ["Al", 0.3235, 0.3057, 0.4391], ["O", 0.3233, 0.6305, 0.6391], ["O", 0.4549, 0.4335, 0.5431], ["O", 0.599, 0.2332, 0.7653], ["O", 0.9924, 0.0811, 0.3583], ["Al", 0.596, 0.1478, 0.8243], ["Al", 0.0993, 0.3683, 0.4699], ["O", 0.2871, 0.6632, 0.3479], ["O", 0.2622, 0.1364, 0.5123], ["Al", 0.4837, 0.2919, 0.7526], ["Al", 0.7629, 0.8577, 0.8166], ["Al", 0.4063, 0.3703, 0.3362], ["Al", 0.8742, 0.4322, 0.8392], ["Al", 0.3168, 0.5987, 0.7007], ["Al", 0.3423, 0.3168, 0.6634], ["O", 0.722, 0.7275, 0.3133], ["O", 0.7749, 0.1446, 0.3757], ["O", 0.2429, 0.2134, 0.6136], ["O", 0.4355, 0.9673, 0.3127], ["Al", 0.1833, 0.5499, 0.7986], ["Al", 0.5452, 0.5312, 0.6894], ["Al", 0.7595, 0.5913, 0.852], ["O", 0.8245, 0.4046, 0.704], ["O", 0.0293, 0.4551, 0.8276], ["O", 0.2135, 0.1383, 0.4167], ["Al", 0.4083, 0.6107, 0.3329], ["O", 0.441, 0.7693, 0.7272], ["O", 0.7853, 0.25, 0.8346], ["O", 0.3051, 0.9355, 0.7397], ["Al", 0.1456, 0.8586, 0.3967], ["O", 0.7633, 0.8999, 0.4226], ["Al", 0.2856, 0.6706, 0.4953], ["Al", 0.7129, 0.8014, 0.6356], ["O", 0.4681, 0.7178, 0.9003], ["Al", 0.9157, 0.2101, 0.8113], ["O", 0.3332, 0.4017, 0.3885], ["O", 0.6122, 0.0789, 0.5811], ["Al", 0.8823, 0.0099, 0.5223], ["O", 0.3107, 0.7245, 0.8136], ["O", 0.6089, 0.4589, 0.731], ["O", 0.7927, 0.6603, 0.4128], ["O", 0.306, 0.5044, 0.8239], ["O", 0.7252, 0.5549, 0.5541], ["Al", 0.4348, 0.1734, 0.5009], ["O", 0.4795, 0.7492, 0.2879], ["O", 0.4415, 0.783, 0.4672], ["O", 0.5409, 0.6763, 0.3789], ["O", 0.8629, 0.5344, 0.8879], ["O", 0.8569, 0.841, 0.5167], ["O", 0.8034, 0.5087, 0.8012], ["Al", 0.3542, 0.7956, 0.2969], ["Al", 0.7912, 0.5264, 0.7362], ["O", 0.3909, 0.307, 0.802], ["Al", 0.6003, 0.7946, 0.7397], ["O", 0.1749, 0.5354, 0.7354], ["O", 0.5458, 0.171, 0.3646], ["Al", 0.2801, 0.3027, 0.5507], ["O", 0.6227, 0.7053, 0.6887], ["O", 0.1834, 0.3791, 0.5833], ["O", 0.325, 0.1925, 0.328], ["Al", 0.604, 0.0455, 0.3512], ["Al", 0.5992, 0.3199, 0.3986], ["O", 0.0069, 0.4455, 0.3573], ["Al", 0.7269, 0.2332, 0.7275], ["Al", 0.2529, 0.3305, 0.8249], ["O", 0.3715, 0.6054, 0.5328], ["Al", 0.5747, 0.8018, 0.4279], ["Al", 0.4287, 0.6764, 0.8384], ["O", 0.7371, 0.2913, 0.5059], ["H", 0.1675, 0.6682, 0.2437], ["H", 0.7877, 0.048, 0.3104], ["H", 0.7972, 0.7375, 0.2937], ["H", 0.7241, 0.7853, 0.202], ["H", 0.455, 0.7896, 0.9121], ["H", 0.9085, 0.5594, 0.9196], ["H", 0.8904, 0.0406, 0.8703], ["H", 0.2963, 0.3279, 0.9172]]}, "definitions": "The barrier for holes is the channel's valence edge less the insulator's, and that for electrons is the insulator's conduction edge less the channel's. By our own rule, the glass's valence edge passes over one filled level for every 20 anions, which in oxides usually puts it 0.2 to 0.7 eV under the highest, and with nitrogen can put it further. Its conduction edge passes over up to as many empty levels that are spread over fewer than ten atoms.", "run_times": ["r²SCAN and HSE06 on the channel in our DFT code, 2 runs (3 to 12 atoms): 10 to 58 s each on 16 vCPUs (AMD EPYC).", "melt, quench and vibrations of the glass with PET-MAD, 6 runs (125 atoms): 1,840 to 2,189 s each on 4 vCPUs (Intel Xeon).", "r²SCAN relaxation of the glass in our DFT code, 6 runs (125 atoms): 111 to 282 s each on 16 vCPUs (AMD EPYC, Intel Xeon).", "levels of the glass in our DFT code, once with HSE06 and twice with dielectric-dependent PBE0, 6 runs (125 atoms): 141 to 354 s each on 16 vCPUs (AMD EPYC, Intel Xeon).", "melt and quench of the film with PET-MAD, 16 runs (157 atoms): 1,715 to 5,771 s each on 4 vCPUs (AMD EPYC).", "relaxation of the sheet on the film with PET-MAD and D3, 16 runs (193 atoms): 701 to 1,358 s each on 4 vCPUs (AMD EPYC).", "r²SCAN+rVV10 relaxation of the stack in our DFT code, 16 runs (193 atoms): 76 to 397 s each on 16 vCPUs (AMD EPYC, Intel Xeon)."]}